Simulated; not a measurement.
{"conductor": "Al (fcc)", "fault": "intrinsic stacking fault on (1 1 1), with the vector 1/6[1 1 -2]", "series": ["Planar faults in Al (fcc)", "The intrinsic stacking fault on (1 1 1), with the vector 1/6[1 1 -2], in fcc conductors"], "method_of_the_energies": "Plane-wave PAW DFT in our DFT code, at 0 K, without vibrations or spin–orbit coupling. The periodic cell has 18 atoms, and two faults about 21 Å apart, which an inversion makes alike. r²SCAN relaxed its atoms (to 0.015 eV/Å, on a coarser mesh, and without the program's test for saddles) and its third vector. The energies are single points on a mesh of 5,616 k-points in the whole zone, in 3 layers along the normal, with a Gaussian smearing of 0.15 eV extrapolated to none, and with the search for lower electronic states on. Those in PBEsol and RPBE are on r²SCAN's structures, scaled evenly to each method's own bulk volume. The plane waves fade out smoothly around 450 eV in r²SCAN, 450 eV in PBEsol and 450 eV in RPBE. The fault's energy is the excess over the perfect crystal, on the same k-points in the plane, so that much of their error cancels.", "method_of_the_resistance": "Landauer transmission at zero bias between two semi-infinite perfect crystals, from plane-wave PAW DFT in our DFT code, in r²SCAN, PBEsol and LAK (the meta-GGA of Lebeda, Aschebrock and Kümmel), all on one structure. The junction's potential comes from a slab of 24 atoms, with about 15 Å or more of each crystal, k-points that span 38 Å or more, a Gaussian smearing of 0.1 eV and no search for lower electronic states. The program then solved that slab again with Fermi–Dirac occupations at 300 K, on k-points that it chose for an error of 2% in the resistance (1444 inequivalent ones in r²SCAN, where the table of runs counts the first run's). Each crystal's potential comes from a bulk run of its own. The plane waves fade out smoothly around 300 eV in r²SCAN, 300 eV in PBEsol and 570 eV in LAK. The conductance per area, G, is averaged over the electrons' energies at 300 K, with the atoms at rest, and is summed over 3,527 inequivalent k-points in r²SCAN, which the program refined. With G₁ and G₂ the perfect crystals' ballistic conductances, the specific resistance is 1/G − (1/G₁ + 1/G₂)/2, a formula that takes the arriving electrons' directions to be randomised. 1 fΩ m² is 10⁻¹⁵ Ω m². The junction is one fault of the periodic cell, cut midway to the next on each side, and not relaxed again.", "structure_found_by": "The crystal above a plane was moved by the vector. r²SCAN relaxed that from a shaken start, in its smallest repeat. So it's the sharp fault, with no search for a wider or rebuilt one.", "tests": "For four faults in Cu, Ru and NiAl, a cell about 1.5 times as long, on finer meshes, changed the energy by under 1% and the resistance by under 3%. On 15 ordered grain boundaries in 11 conductors, 25 Å of each crystal in the slab changed the resistance by at most 0.5%. As a second code, SIESTA with TBtrans repeated 21 of our smaller general boundaries and faults in PBEsol, on the same structures and by the same formula. Of those, 9 had guests, and all were drawn at random. Our DFT code's whole resistance differed from SIESTA's by a median 0.9%, and by at most 19%.", "lab_check": "This method missed its lab check. Aluminium's coherent twin resisted 9 times as much as in its one measurement, in each of two programs. Stacking faults in Al and Au differed from uncertain measurements by a factor of 1.5 on average. These energies haven't been compared with measurements.", "geometry": {"r²SCAN_lattice_constants_A": [3.995, 3.995, 3.995], "further_slide_as_it_relaxed_A": 0.0}, "energy_J_m2": {"r²SCAN": 0.15, "PBEsol": 0.122, "RPBE": 0.115}, "resistance": {"r²SCAN": {"specific_resistance_fOhm_m2": 0.109, "conductance_per_fOhm_m2": 1.214, "perfect_crystal's_ballistic_conductance_per_fOhm_m2": 1.4, "percent_of_channels_reflected": 13.3, "program's_estimate_of_the_k_sum's_error_in_the_conductance_percent": 0.7}, "PBEsol": {"specific_resistance_fOhm_m2": 0.106, "conductance_per_fOhm_m2": 1.275, "perfect_crystal's_ballistic_conductance_per_fOhm_m2": 1.47, "percent_of_channels_reflected": 13.5, "program's_estimate_of_the_k_sum's_error_in_the_conductance_percent": 0.7}, "LAK": {"specific_resistance_fOhm_m2": 0.106, "conductance_per_fOhm_m2": 1.199, "perfect_crystal's_ballistic_conductance_per_fOhm_m2": 1.37, "percent_of_channels_reflected": 12.7, "program's_estimate_of_the_k_sum's_error_in_the_conductance_percent": 0.7}}, "its_range_across_methods_as_percent_of_their_mean": 3.1, "resistivity_that_one_such_fault_across_a_line_every_10_nm_would_add_uOhm_cm": {"r²SCAN": 1.09, "PBEsol": 1.06, "LAK": 1.06}, "copper_by_the_same_methods": {"of": "the same fault", "specific_resistance_fOhm_m2": {"r²SCAN": 0.0536, "PBEsol": 0.0557, "LAK": 0.0543}, "this_one's_over_that": {"r²SCAN": 2.0, "PBEsol": 1.9, "LAK": 2.0}}, "the_fault": {"about": "In r²SCAN, against the perfect crystal with as many atoms. An atom is disturbed if its dozen or so nearest neighbours lie, as a root mean square, over 0.28 Å from their places on either side.", "repeat's_area_A2": 6.9, "excess_volume_A3_per_A2": 0.05, "disturbed_atoms_per_nm2": 28.9, "thickness_of_their_layer_A": 2.3, "change_in_pairs_within_3.41_A_per_nm2": {"Al–Al": 0.0}, "shortest_distances_A": {"Al–Al": {"here": 2.82, "in_the_bulk": 2.82}}, "roomiest_hole's_distance_to_its_atoms_A": {"here": 2.0, "in_the_bulk": 2.0}}, "structure": {"repeat_in_the_plane_A": [[2.8246, 0.0, 0.0], [1.4123, 2.4462, 0.0]], "lower_crystal": {"fills_the_heights_below_A": -1.153, "vectors_A": [[-1.4123, -2.4462, 0.0], [1.4123, -2.4462, 0.0], [0.0, -1.6308, 2.3063]], "atoms_A": [["Al", 0.0, 0.0, 0.0]]}, "atoms_between_A": [["Al", 0.0, 0.0, 0.0], ["Al", 1.413, 0.816, 2.308], ["Al", 2.825, 1.631, 4.616], ["Al", 0.0, -0.001, 6.917], ["Al", 1.41, 0.813, 9.235], ["Al", 2.818, -0.003, 11.57], ["Al", 1.404, 0.812, 13.888], ["Al", 2.816, 1.627, 16.189], ["Al", 4.228, 2.442, 18.497], ["Al", 1.402, 0.81, 20.805]], "upper_crystal": {"fills_the_heights_above_A": 21.958, "vectors_A": [[-1.4123, -2.4462, 0.0], [1.4123, -2.4462, 0.0], [0.0, -1.6308, 2.3063]], "atoms_A": [["Al", 1.402, 0.81, 20.805]]}}, "run_times": ["r²SCAN relaxation of the bulk, in our DFT code (1 atoms): 5 s on 16 vCPUs (AMD EPYC).", "r²SCAN relaxation of the faulted cell, in our DFT code (18 atoms): 10 s on one H200.", "r²SCAN single points of the grains' perfect crystals, in our DFT code, 2 runs (1 atoms): 16 to 17 s each on one H200.", "r²SCAN single point of the bicrystal, in our DFT code (18 atoms): 22 s on one H100.", "PBEsol relaxation of the bulk, in our DFT code (1 atoms): 5 s on 16 vCPUs (AMD EPYC).", "PBEsol single point of the bicrystal, in our DFT code (18 atoms): 20 s on one H100.", "PBEsol single points of the grains' perfect crystals, in our DFT code (1 atoms): 16 s on one H200.", "RPBE relaxation of the bulk, in our DFT code (1 atoms): 6 s on 16 vCPUs (AMD EPYC).", "RPBE single point of the bicrystal, in our DFT code (18 atoms): 21 s on one H200.", "RPBE single points of the grains' perfect crystals, in our DFT code (1 atoms): 15 s on one H200.", "r²SCAN transmission in our DFT code (24 atoms): 36 s on one H200.", "PBEsol transmission in our DFT code (24 atoms): 35 s on one H200.", "LAK transmission in our DFT code (24 atoms): 76 s on one H200."]}